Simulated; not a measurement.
{"formula": "SrGeOS", "space_group": "Pbcm", "property": "orbital make-up of the electronic states", "method": {"name": "r²SCAN, with Löwdin's projections of the states", "program": "our DFT code", "known_error": "In our tests on 61 crystals, our DFT code and VASP agreed within 0.05 eV on a centre and 1 point on a share nine times in ten, but another choice of orbitals often changes a share by 10 to 60% of itself, and typically moves a centre by 0.1 eV, or by 0.3 for an early metal's d and 0.7 for a metal's p."}, "notes": ["Our DFT code projects the states on free atoms' orbitals, made orthogonal by Löwdin's method, and our own script averages over energy, so counts and shares are approximate.", "A shell's centre is the mean energy of the middle 80% of its filled states, over all its element's atoms, and its marks are the means around their 10% and 90% points. Its count includes its share of the bonds, so a formally empty shell has one too.", "What a shell has below the lowest energy that is counted, as in the 2s bands of N, O and F, is left out, so its count can be short.", "Energies are from the valence-band top, and states are counted down to −12 eV, or −17 for Ge 4s. A shell may have gaps between its marks, so its centre is a mean and needn't be a level. Weight in a distant band can pull a mark far out, and the centre too.", "The shares of the highest filled and the lowest empty state are means over any states that are degenerate with them. Those within 0.3 eV can differ, since a flatter band nearby can outweigh that state.", "The rest of the states lies in shells that aren't named, such as most elements' outer s, or in no orbital, as between the atoms. Most metals' empty p shells aren't projected on, so their neighbours' counts and shares take in part of that weight.", "The empty d shell of Sr is projected on for the shares, and not for the counts.", "The d shell of Sr is wide enough to take in part of the neighbours' states, so its weight in the filled states can be too high.", "The remaining notes are on the crystal's structure and ground state.", "The gap in r²SCAN is typically 20 to 30% too narrow, by our tests."], "structure": {"cell": {"a": 8.048, "b": 7.515, "c": 5.763}, "sites": [["Sr", "4d", 0.1869, 0.0075, 0.25], ["Ge", "4d", 0.4031, 0.6171, 0.25], ["O", "4c", 0.6909, 0.25, 0], ["S", "4d", 0.1776, 0.4137, 0.25]], "relaxed_in": "r²SCAN", "starting_structure": "a calculated one from the Open Quantum Materials Database"}, "values": {"filled_shells": {"Ge 4s": {"electrons_per_atom": 1.5, "centre_eV": -5.48, "lower_mark_eV": -10.0, "upper_mark_eV": -0.3}, "Ge 4p": {"electrons_per_atom": 1.7, "centre_eV": -2.99, "lower_mark_eV": -7.6, "upper_mark_eV": -0.3}, "O 2p": {"electrons_per_atom": 5.1, "centre_eV": -3.6, "lower_mark_eV": -6.9, "upper_mark_eV": -1.3}, "S 3p": {"electrons_per_atom": 5.1, "centre_eV": -1.59, "lower_mark_eV": -3.6, "upper_mark_eV": -0.5}}, "shares_within_0.3_eV_of_the_valence_band_top_percent": {"S 3p": 31, "O 2p": 23, "Ge 4p": 19, "Ge 4s": 15, "Sr 4d": 7, "the rest": 4}, "shares_within_0.3_eV_of_the_conduction_band_bottom_percent": {"Sr 4d": 43, "Ge 4p": 34, "O 2p": 10, "S 3p": 1, "Ge 4s": 1, "the rest": 11}, "shares_of_the_highest_filled_state_percent": {"S 3p": 31, "O 2p": 27, "Ge 4p": 19, "Ge 4s": 15, "Sr 4d": 4, "the rest": 4}, "shares_of_the_lowest_empty_state_percent": {"Sr 4d": 46, "Ge 4p": 32, "O 2p": 11, "S 3p": 1, "the rest": 11}}, "ground_state": {"method": "r²SCAN", "program": "our DFT code", "energy_above_hull_meV_per_atom": 105, "magnetic_order": "none"}, "run_times": {"this_property": ["Our DFT code, r²SCAN single point with density of states, 2 runs (16 atoms, 60 k-points, 560-point k-mesh for the density of states): 26 to 27 s each on 16 vCPUs (AMD EPYC).", "Of these, the runs added for the analysis of the shells (methods run: r²SCAN) used 7.2 vCPU-minutes.", "Of these, the runs added for the analysis of the band edges (methods run: r²SCAN) used 6.9 vCPU-minutes.", "A calculation may also rest on runs that weren't added for it."]}}